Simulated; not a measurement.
{"formula": "AlN", "crystal": "AlN", "space_group": "P6_3mc", "property": "how much a point defect lowers the lattice thermal conductivity", "of": {"defect": "P on Al's site", "site": "2b (0.3333, 0.6667, 0.0017)", "charge": 0, "unpaired_electrons": 0, "guest's_distance_from_that_site_in_r²SCAN_Å": 0.06, "masses_amu": {"P": 31.0, "Al": 27.0}, "1e20_per_cm3_as_percent_of_the_atoms": 0.1}, "series": ["Defects on Al's site in AlN, at a charge of 0, as scatterers of heat", "P on Al's site in AlN, at each charge, as a scatterer of heat", "P on Al's site in different crystals, at a charge of 0, as a scatterer of heat"], "method": {"programs": "VASP 6.6.1 for the forces, phono3py 4.13 for three-phonon scattering and the Boltzmann equation, FourPhonon 1.3 for four-phonon scattering, and our own scripts for the sum over the three lowest branches, isotope scattering (by Tamura's formula), relaxations, force constants and T-matrix", "steps": ["The defect's spin and starting structure were taken from a separate search of ours in VASP, among several structures. By that search's energies in r²SCAN, set against HSE06's band edges, this is its stable charge for Fermi levels from 4.06 to 4.77 eV above the valence-band top, in a gap of 5.6 eV.", "It was relaxed in r²SCAN in supercells of 72 and 192 sites, and from r²SCAN's structure in HSE06 and in PBEsol in 72, each at that method's own lattice constants. Since one k-point can distort a defect in the small supercell, r²SCAN relaxed it there with 3 symmetric ones, and the force that one alone then leaves was taken out of the other two methods' relaxations. Its distances and stretching constants are given for the large supercell in r²SCAN, and for the small one in the other two.", "In each of those, force constants were calculated for the guest and its first neighbours, and for any far-moved or spin-bearing atoms and their neighbours, by moves of ±0.02 Å, with symmetry used for equivalent atoms. In r²SCAN's small supercell that was done for the nearest 19 atoms, out to about the second neighbours, and every method takes the outer ones' part from there. HSE06 and PBEsol take the change from the small supercell to the large one from r²SCAN. Further out, to about 9 Å, the change in the force constants comes from the defect's strain and the pure crystal's third-order constants.", "Each phonon's rate of scattering is the T-matrix's, which holds to all orders for one defect in an endless crystal (after Mingo and others, 2010). It's averaged over the defect's orientations, multiplied by the concentration, and added to the phonon's other rates. A rate that is given for a frequency is a weighted mean over the phonons within about 12% of it, each scaled to it as the fourth power (or within about 20% and as the square, for the pure crystal's). So near a sharp resonance it can be far from the rate at that very frequency. Mass and bonds interfere, so their separate parts don't add up to the whole. A resonance here is a frequency at which one scattering channel's phase shift rises through an odd multiple of π/2, where that channel scatters as strongly as it can. It may be sharp or very broad, and is counted only if the shift goes on by at least 0.1π before it falls back. The shifts are found with the crystal's spectrum smoothed over about 0.2% of its highest frequency, so a resonance that needs a sharper feature of that spectrum, such as a flat band's edge, isn't counted. In 200 tests on coarser grids of frequencies and wavevectors, 96% gave the same result within 3%. In the others the lowest resonance moved by up to 60%, or was found on only one grid.", "The pure crystal was relaxed in each method, at 0 K and with no thermal expansion. HSE06's was relaxed in r²SCAN with the hybrid's change in the forces and stress added, as found in a supercell of 72 atoms.", "Its harmonic force constants come from moving each atom by ±0.02 Å, in r²SCAN in a supercell of 192 atoms. HSE06's and PBEsol's are those, plus the method's own difference from r²SCAN in 72 atoms. Each supercell has one k-point, away from Γ, and a cutoff of 420 eV. The dipoles' long-range part has VASP's Born charges in PBEsol, and the electronic permittivity in r²SCAN from our DFT code. It's multiplied by 1.01 in HSE06 and 0.92 in PBEsol, as fitted to their distant force constants.", "Its third- and fourth-order constants were fitted to the forces in small, randomly shaken supercells, in r²SCAN and in PBEsol. HSE06 has no fit of its own. It takes r²SCAN's, with the third order multiplied by 0.99, the ratio of the two methods' cubic forces in one shaken supercell.", "The conductivity is the lattice's alone, with three-phonon, four-phonon and natural isotope scattering, and is a mean over directions unless one is named. Relaxation times were summed over a mesh of 10,625 wavevectors, except in the three lowest branches, which our own script summed over 6,000 distinct ones that crowd towards Γ. There the three- and four-phonon rates are interpolated, with the three-phonon ones near Γ calculated on meshes two and four times as fine. For longer waves than were calculated, both are taken to fall as the square of the frequency. What the full solution of the Boltzmann equation adds to the relaxation times' result was taken from a mesh of 2,025 wavevectors, and the tunnelling between branches was added."], "known_error": "This method missed our pass mark against measurements at 300 K. For 11 impurities that give few free carriers, r²SCAN's added thermal resistivity is typically off by a factor of 1.6, either way, where the mark was 1.5. The worst three are off by 2.5 to 3, and the conductivity itself typically by 22%. Of 21 pairs of their samples that differ clearly, 15 are in the right order. A twelfth impurity gave no result. The change in the force constants is cut off beyond the nearest atoms, in every method alike. Against r²SCAN's own forces for a frozen sound wave, on ten dopants, that put the bonds' part of the scattering off by about 10% in the middle of the acoustic band, and by a typical factor of 1.5 (2.7 at worst) at the lowest frequencies tested, either way. Against published calculations of 12 defects, r²SCAN's added resistivity is within 40% for nine. For three shallow dopants it's about two to four times smaller than theirs, which we haven't explained."}, "results": {"r²SCAN": {"mean_conductivity_at_300_K_W_per_m_K": {"pure": 339, "1e17 per cm³": 338, "1e18 per cm³": 327, "1e19 per cm³": 267, "1e20 per cm³": 134, "1e21 per cm³": 42.3}, "defects_per_cm3_that_lower_it_by": {"a tenth": 3.4e+18, "half": 5.6e+19}, "with_1e20_defects_per_cm3": {"fall_at_300_K_percent": 61, "added_thermal_resistivity_at_300_K_m_K_per_kW": 4.5, "conductivity_at_300_K_with_part_of_the_scattering_W_per_m_K": {"the change of mass alone": 333, "the change of the bonds alone": 136}, "other_conductivities_W_per_m_K": {"across c, at 300 K": {"pure": 347, "with_defects": 139}, "along c, at 300 K": {"pure": 324, "with_defects": 123}, "at 200 K": {"pure": 724, "with_defects": 188}, "at 400 K": {"pure": 219, "with_defects": 106}, "at 600 K": {"pure": 129, "with_defects": 76.9}, "with boundaries that limit free paths to 20 nm, at 300 K": {"pure": 36.8, "with_defects": 27.2}, "with boundaries that limit free paths to 100 nm, at 300 K": {"pure": 103, "with_defects": 54.3}, "with boundaries that limit free paths to 1000 nm, at 300 K": {"pure": 227, "with_defects": 86.5}}, "below_which_half_of_the_heat_is_carried_by_relaxation_times_at_300_K": {"frequency_THz": {"pure": 5.4}, "free_path_nm": {"pure": 280}}, "mean_scattering_rates_of_phonons_at_300_K_per_ns": {"2 THz": {"by_the_defects": 2.6, "by_their_mass_alone": 0.0025, "by_their_bonds_alone": 2.5, "in_the_pure_crystal": 3.2}, "3 THz": {"by_the_defects": 25, "by_their_mass_alone": 0.014, "by_their_bonds_alone": 23, "in_the_pure_crystal": 7.0}, "4 THz": {"by_the_defects": 220, "by_their_mass_alone": 0.047, "by_their_bonds_alone": 180, "in_the_pure_crystal": 13}, "6 THz": {"by_the_defects": 110, "by_their_mass_alone": 0.37, "by_their_bonds_alone": 120, "in_the_pure_crystal": 32}, "8 THz": {"by_the_defects": 110, "by_their_mass_alone": 2.5, "by_their_bonds_alone": 110, "in_the_pure_crystal": 63}, "12 THz": {"by_the_defects": 130, "by_their_mass_alone": 2.9, "by_their_bonds_alone": 130, "in_the_pure_crystal": 150}}}, "lowest_resonance": {"frequency_THz": 4.6}, "the_guest's_neighbours": [{"to": "3 N", "distance_Å": 1.78, "stretching_constant_eV_per_Å2": 9.8}, {"to": "1 N", "distance_Å": 2.8, "stretching_constant_eV_per_Å2": 1.2}], "Al's_neighbours_in_the_pure_crystal": [{"to": "3 N", "distance_Å": 1.89, "stretching_constant_eV_per_Å2": 9.0}, {"to": "1 N", "distance_Å": 1.9, "stretching_constant_eV_per_Å2": 8.2}], "principal_stiffnesses_against_moving_that_atom_alone_eV_per_Å2": {"P": [18.1, 18.1, 26.0], "Al in the pure crystal": [20.8, 23.0, 23.0]}}, "HSE06": {"mean_conductivity_at_300_K_W_per_m_K": {"pure": 334, "1e17 per cm³": 333, "1e18 per cm³": 322, "1e19 per cm³": 263, "1e20 per cm³": 132, "1e21 per cm³": 41.6}, "defects_per_cm3_that_lower_it_by": {"a tenth": 3.3e+18, "half": 5.6e+19}, "with_1e20_defects_per_cm3": {"fall_at_300_K_percent": 61, "added_thermal_resistivity_at_300_K_m_K_per_kW": 4.6, "conductivity_at_300_K_with_part_of_the_scattering_W_per_m_K": {"the change of mass alone": 329, "the change of the bonds alone": 134}, "other_conductivities_W_per_m_K": {"across c, at 300 K": {"pure": 342, "with_defects": 137}, "along c, at 300 K": {"pure": 320, "with_defects": 122}, "at 200 K": {"pure": 712, "with_defects": 184}, "at 400 K": {"pure": 216, "with_defects": 105}, "at 600 K": {"pure": 127, "with_defects": 76.0}, "with boundaries that limit free paths to 20 nm, at 300 K": {"pure": 36.8, "with_defects": 27.2}, "with boundaries that limit free paths to 100 nm, at 300 K": {"pure": 102, "with_defects": 54.2}, "with boundaries that limit free paths to 1000 nm, at 300 K": {"pure": 224, "with_defects": 85.8}}, "below_which_half_of_the_heat_is_carried_by_relaxation_times_at_300_K": {"frequency_THz": {"pure": 5.3}, "free_path_nm": {"pure": 280}}, "mean_scattering_rates_of_phonons_at_300_K_per_ns": {"2 THz": {"by_the_defects": 2.9, "by_their_mass_alone": 0.0026, "by_their_bonds_alone": 2.8, "in_the_pure_crystal": 3.3}, "3 THz": {"by_the_defects": 29, "by_their_mass_alone": 0.014, "by_their_bonds_alone": 27, "in_the_pure_crystal": 7.1}, "4 THz": {"by_the_defects": 240, "by_their_mass_alone": 0.049, "by_their_bonds_alone": 210, "in_the_pure_crystal": 14}, "6 THz": {"by_the_defects": 110, "by_their_mass_alone": 0.38, "by_their_bonds_alone": 110, "in_the_pure_crystal": 32}, "8 THz": {"by_the_defects": 120, "by_their_mass_alone": 2.4, "by_their_bonds_alone": 120, "in_the_pure_crystal": 65}, "12 THz": {"by_the_defects": 130, "by_their_mass_alone": 2.9, "by_their_bonds_alone": 130, "in_the_pure_crystal": 150}}}, "lowest_resonance": {"frequency_THz": 4.4}, "the_guest's_neighbours": [{"to": "3 N", "distance_Å": 1.77, "stretching_constant_eV_per_Å2": 10.8}, {"to": "1 N", "distance_Å": 2.79, "stretching_constant_eV_per_Å2": 1.1}], "Al's_neighbours_in_the_pure_crystal": [{"to": "3 N", "distance_Å": 1.89, "stretching_constant_eV_per_Å2": 8.8}, {"to": "1 N", "distance_Å": 1.9, "stretching_constant_eV_per_Å2": 7.9}], "principal_stiffnesses_against_moving_that_atom_alone_eV_per_Å2": {"P": [19.9, 19.9, 27.0], "Al in the pure crystal": [20.6, 22.8, 22.8]}}, "PBEsol": {"mean_conductivity_at_300_K_W_per_m_K": {"pure": 308, "1e17 per cm³": 307, "1e18 per cm³": 296, "1e19 per cm³": 240, "1e20 per cm³": 118, "1e21 per cm³": 36.0}, "defects_per_cm3_that_lower_it_by": {"a tenth": 3.1e+18, "half": 5.3e+19}, "with_1e20_defects_per_cm3": {"fall_at_300_K_percent": 62, "added_thermal_resistivity_at_300_K_m_K_per_kW": 5.2, "conductivity_at_300_K_with_part_of_the_scattering_W_per_m_K": {"the change of mass alone": 303, "the change of the bonds alone": 120}, "other_conductivities_W_per_m_K": {"across c, at 300 K": {"pure": 314, "with_defects": 122}, "along c, at 300 K": {"pure": 297, "with_defects": 111}, "at 200 K": {"pure": 644, "with_defects": 160}, "at 400 K": {"pure": 201, "with_defects": 95.5}, "at 600 K": {"pure": 118, "with_defects": 69.6}, "with boundaries that limit free paths to 20 nm, at 300 K": {"pure": 35.5, "with_defects": 26.4}, "with boundaries that limit free paths to 100 nm, at 300 K": {"pure": 97.6, "with_defects": 52.1}, "with boundaries that limit free paths to 1000 nm, at 300 K": {"pure": 211, "with_defects": 80.7}}, "below_which_half_of_the_heat_is_carried_by_relaxation_times_at_300_K": {"frequency_THz": {"pure": 5.2}, "free_path_nm": {"pure": 260}}, "mean_scattering_rates_of_phonons_at_300_K_per_ns": {"2 THz": {"by_the_defects": 4.4, "by_their_mass_alone": 0.003, "by_their_bonds_alone": 4.2, "in_the_pure_crystal": 3.7}, "3 THz": {"by_the_defects": 55, "by_their_mass_alone": 0.016, "by_their_bonds_alone": 49, "in_the_pure_crystal": 7.8}, "4 THz": {"by_the_defects": 320, "by_their_mass_alone": 0.057, "by_their_bonds_alone": 300, "in_the_pure_crystal": 15}, "6 THz": {"by_the_defects": 89, "by_their_mass_alone": 0.5, "by_their_bonds_alone": 92, "in_the_pure_crystal": 36}, "8 THz": {"by_the_defects": 120, "by_their_mass_alone": 2.2, "by_their_bonds_alone": 120, "in_the_pure_crystal": 70}, "12 THz": {"by_the_defects": 130, "by_their_mass_alone": 2.6, "by_their_bonds_alone": 130, "in_the_pure_crystal": 180}}}, "lowest_resonance": {"frequency_THz": 4.1}, "the_guest's_neighbours": [{"to": "3 N", "distance_Å": 1.79, "stretching_constant_eV_per_Å2": 9.4}, {"to": "1 N", "distance_Å": 2.78, "stretching_constant_eV_per_Å2": 0.9}], "Al's_neighbours_in_the_pure_crystal": [{"to": "3 N", "distance_Å": 1.89, "stretching_constant_eV_per_Å2": 8.8}, {"to": "1 N", "distance_Å": 1.9, "stretching_constant_eV_per_Å2": 7.9}], "principal_stiffnesses_against_moving_that_atom_alone_eV_per_Å2": {"P": [17.5, 17.5, 23.8], "Al in the pure crystal": [19.6, 21.8, 21.8]}}}, "agreement": "At 300 K, 1e20 of these defects per cm³ lower the mean conductivity by 61% in r²SCAN, 61% in HSE06 and 62% in PBEsol. So the methods agree closely on the added resistivity, whose largest value is 1.15 times the smallest. Beside that of the Al that it replaces, the guest's mean stiffness is 7% lower in r²SCAN, 1% higher in HSE06 and 7% lower in PBEsol. In every method the change of the bonds alone scatters more than that of mass. The lowest resonance is at 4.6 THz in r²SCAN, 4.4 THz in HSE06 and 4.1 THz in PBEsol.", "structure": {"host": {"cell_in_Å": {"r²SCAN": {"a": 3.105, "c": 4.976}, "HSE06": {"a": 3.104, "c": 4.975}, "PBEsol": {"a": 3.113, "c": 4.982}}, "sites_in_r²SCAN": [["Al", "2b", 0.3333, 0.6667, 0.0017], ["N", "2b", 0.3333, 0.6667, 0.3833]], "starting_structure": "a measured one from the Crystallography Open Database"}, "the_guest's_place_in_r²SCAN_as_fractions_of_the_cell": [0.333, 0.667, 0.99], "nearby_atoms_in_r²SCAN_in_Å_from_the_guest_with_x_along_a_and_y_in_the_plane_of_a_and_b": [["P", 0.0, 0.0, 0.0], ["N", 1.44, -0.83, -0.64], ["N", 0.0, 1.66, -0.64], ["N", -1.44, -0.83, -0.64], ["N", 0.0, 0.0, 2.8], ["Al", -1.55, 2.66, 0.06], ["Al", 1.53, -2.67, 0.06], ["Al", 3.08, 0.01, 0.06], ["Al", 1.55, 2.66, 0.06], ["Al", -3.08, 0.01, 0.06], ["Al", -1.53, -2.67, 0.06], ["Al", 1.54, -0.89, -2.55], ["Al", 0.0, 1.78, -2.55], ["Al", -1.54, -0.89, -2.55], ["N", 0.0, 0.0, -3.13], ["Al", 1.56, -0.9, 2.68], ["Al", 0.0, 1.81, 2.68], ["Al", -1.56, -0.9, 2.68]]}, "notes": {"on all the methods": ["These values are for this defect alone, spread at random, with no clusters or precipitates. The higher concentrations may be far more than the crystal can dissolve.", "Spin–orbit coupling is left out.", "In r²SCAN, the added resistivity at 1e20 per cm³ changes by 2% without the finest mesh of wavevectors, by relaxation times, and by 3.6% if the second neighbours' own force constants come from the strain alone.", "The pure crystal's own force constants and scattering rates were calculated once beforehand, in 203 core-hours, which the runs below leave out."]}, "run_times": ["r²SCAN relaxation in VASP, 2 runs (72 to 192 atoms): 436 to 753 s each on 32 vCPUs (AMD EPYC).", "r²SCAN relaxation in VASP (72 atoms): 106 s on 16 vCPUs (AMD EPYC).", "r²SCAN force constants in VASP (72 atoms): 2,066 s on 16 vCPUs (Intel Xeon).", "the change in the force constants, and the supercell's stability, 4 runs: 1 to 3 s each on 4 vCPUs (AMD EPYC).", "r²SCAN force constants in VASP, 3 runs (192 atoms): 1,007 to 1,737 s each on 32 vCPUs (AMD EPYC, Intel Xeon).", "the T-matrix, and the Boltzmann equation in phono3py, 3 runs: 245 to 369 s each on 16 vCPUs (AMD EPYC, Intel Xeon).", "the scattering's phase shifts, for any resonances, 3 runs: 74 to 91 s each on 16 vCPUs (AMD EPYC).", "HSE06 relaxation in VASP (72 atoms): 360 s on 16 vCPUs (AMD EPYC).", "HSE06 force constants in VASP (72 atoms): 2,640 s on 16 vCPUs (Intel Xeon).", "PBEsol relaxation in VASP (72 atoms): 69 s on 16 vCPUs (AMD EPYC).", "PBEsol force constants in VASP (72 atoms): 611 s on 16 vCPUs (Intel Xeon)."]}